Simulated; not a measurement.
{"formula": "InAl7N8", "space_group": "Cm", "property": "a dopant's or impurity's charge states, levels and formation energy", "of": {"defect": "As on In's site"}, "series": ["Guests on In's site in InAl7N8 (Cm)", "As on In's site in different crystals"], "results": {"r²SCAN": {"method": {"name": "r²SCAN supercell at one k-point, searched from several starting structures in PBEsol, corrected for its size, and set against HSE06's band edges, with the energies of the states that are stable or nearly so from a larger supercell of 128 atoms", "program": "VASP 6.6.1 for the supercells and the alignment of the band edges, and our DFT code for the host's permittivities, gap in HSE06 and competing phases, with our own scripts for the search, the relaxations and the size correction", "known_error": "As it's run here, against 16 measured levels of s and p elements on a site (12 in Si or Ge), this method was 0.09 eV off on average, or 7% of the gap (34% at worst), where guessing mid-gap is 31% off. That passed our mark. It gave no value for 2 more. The tests of the method as it's run here weren't blind: the calculation, and our rules for which values count, were refined after results on those cases had been seen, though nothing was fitted to them. Formation energies were checked only for 8 interstitial 3d metals in Si, and were 0.43 eV (16%) from measured ones on average, and mostly too low.", "formation_energies": "They are VASP's, all shifted by under 0.01 eV, which is our DFT code's difference from it on single points at a charge of +2, each with its own elements. That is because VASP's PAW files here are lighter."}, "values": {"host_band_gap_in_HSE06_eV": 4.53, "stable_charges": [2, 0], "further_charges_may_be_stable": true, "transition_levels": [{"charges": "+2/0", "above_valence_band_eV": 3.25, "below_conduction_band_eV": 1.28}], "formation_energy_with_fermi_level_at_valence_band_top_eV": {"+2": -2.86, "+1": 0.56, "0": 3.65}, "formation_energy_with_fermi_level_in_mid_gap_eV": 1.67, "growth_for_these_energies": {"chemical_potentials_from_elements_at_0_K_eV": {"As": -0.78, "In": 0.0}, "in_equilibrium_with": ["the phases into which the crystal would decompose, in its place", "elemental In", "solid InN from the Materials Project", "solid InAs from the Materials Project"]}, "capture_of_a_carrier": {"charge_before": 0, "captures": "hole", "zero_phonon_line_eV": 3.09, "relaxation_energy_eV": 1.34, "mean_phonon_energy_meV": 57, "huang_rhys_factor": 23.6, "classical_barrier_to_nonradiative_capture_eV": 0.58, "emission_peak_if_radiative_eV": 1.76, "emission_width_at_300_K_eV": 0.73}}, "bader_charges": {"method": "Bader's partition of r²SCAN's density in our DFT code, on VASP's structures and spins, in units of e. They are usually much smaller than formal charges.", "by_the_cell's_charge": {"+2": {"guest": 2.23, "atom_that_it_replaces": 1.54, "nearest_neighbours": [{"element": "N", "count": 4, "mean_charge": -2.05, "in_the_perfect_crystal": -2.27}]}, "0": {"guest": 1.29, "atom_that_it_replaces": 1.54, "nearest_neighbours": [{"element": "N", "count": 3, "mean_charge": -2.13, "in_the_perfect_crystal": -2.26}]}}}, "second_code": {"method": "Our DFT code repeated the stable states in r²SCAN as single points on VASP's structures and spins, with its own PAW files and its own energies of the elements. It then searched each for a lower electronic state, with the spin free and the atoms held. The structures, the band edges, any change in a larger supercell and any hydrogen-like estimate are taken from the first calculation, so those aren't checked.", "levels_above_valence_band": {"(+2/0)": {"VASP_eV": 3.25, "dft_eV": 3.27, "difference_as_percent_of_the_gap": 0.3}}, "formation_energy_from_the_elements_in_mid_gap": {"VASP_eV": 0.89, "dft_eV": 0.89, "difference_as_percent": 0.2}, "search_by_charge": {"+2": "It found no state more than 0.05 eV lower.", "0": "It found no state more than 0.05 eV lower."}}, "g0w0": {"method": "Our DFT code ran G₀W₀ from r²SCAN, without spin–orbit coupling, on the host's own cell, with a k-mesh of 3×3×3, and on the defect's closed shells, with the supercell's 64 sites and one k-point. A closed shell's quasiparticle gives the level with the atoms held, and our own code corrects that for the cell's size, taking its charge as a point. VASP's energy of the relaxation that follows is added where an electron leaves, and subtracted where one arrives. A level that takes several electrons at once is the mean of its steps. These levels weren't converged in the cell's size or checked against measurements, and a d or f level can depend strongly on the functional from which G₀W₀ starts.", "host's_gap_eV": 5.17, "levels": {"(+2/0)": {"r²SCAN's_level_as_percent_of_HSE06's_gap": 72, "G₀W₀'s_level_above_its_valence_band_eV": 3.45, "as_percent_of_its_gap": 67, "steps": [{"from_charge": 2, "to_charge": 1, "G₀W₀'s_level_with_the_atoms_held_eV": 4.84, "r²SCAN's_relaxation_energy_eV": 1.04, "change_in_a_larger_supercell_eV": -0.04}, {"from_charge": 0, "to_charge": 1, "G₀W₀'s_level_with_the_atoms_held_eV": 1.65, "r²SCAN's_relaxation_energy_eV": 1.34, "change_in_a_larger_supercell_eV": 0.15}]}}}}, "HSE06": {"method": {"name": "HSE06 supercell at one k-point, with the atoms relaxed from where r²SCAN left them after a search in PBEsol, and corrected for its size, with r²SCAN's changes of energy in a larger supercell of 128 atoms", "program": "Our DFT code, after the semilocal runs in VASP 6.6.1, with our own scripts for the search, the relaxations and the size correction", "known_error": "As it's run here, against 18 measured levels of s and p elements on a site (13 in Si or Ge), this method was 0.08 eV off on average, or 9% of the gap (36% at worst), and mostly too high, where guessing mid-gap is 32% off. That passed our mark. The tests of the method as it's run here weren't blind: the calculation, and our rules for which values count, were refined after results on those cases had been seen, though nothing was fitted to them."}, "values": {"host_band_gap_eV": 4.54, "stable_charges": [2, 0], "further_charges_may_be_stable": true, "transition_levels": [{"charges": "+2/0", "above_valence_band_eV": 3.24, "below_conduction_band_eV": 1.3}]}}, "DD-RSH-CAM": {"method": {"name": "DD-RSH-CAM supercell at one k-point, with the atoms relaxed from where r²SCAN left them after a search in PBEsol, and corrected for its size, with r²SCAN's changes of energy in a larger supercell of 128 atoms", "program": "Our DFT code, after the semilocal runs in VASP 6.6.1, with our own scripts for the search, the relaxations and the size correction", "known_error": "As it's run here, against 16 measured levels of s and p elements on a site (13 in Si or Ge), this method was 0.10 eV off on average, or 10% of the gap (42% at worst), and mostly too high, where guessing mid-gap is 31% off. That passed our mark. It gave no value for 2 more. The tests of the method as it's run here weren't blind: the calculation, and our rules for which values count, were refined after results on those cases had been seen, though nothing was fitted to them."}, "values": {"host_band_gap_eV": 5.22, "stable_charges": [2, 0], "further_charges_may_be_stable": true, "transition_levels": [{"charges": "+2/0", "above_valence_band_eV": 3.85}]}}}, "formation_energy_from_the_elements_in_mid_gap": {"about": "The guest comes from its element at 0 K, and any atom that it replaces returns to its own, so no compound limits their chemical potentials. The Fermi level is in the middle of HSE06's gap, and each method has its own lowest charge there. The elements have r²SCAN's structures and magnetic orders in each method, but for weak moments and moves worth under 0.05 eV, and any change that r²SCAN found in a larger supercell is added in each. Unless it's noted otherwise, the r²SCAN and rev-vdW-DF2 values are VASP's, shifted by our DFT code's difference from it on single points in r²SCAN. The HSE06 value comes from the same code and supercells as its levels, with no dispersion forces. The rev-vdW-DF2 value comes from single points in VASP on r²SCAN's structures and spins, at each charge within 0.5 eV of the lowest in r²SCAN. HSE06's and rev-vdW-DF2's formation energies haven't been checked against measurements.", "r²SCAN": {"program": "VASP, shifted towards our DFT code", "charge": 2, "energy_eV": 0.89}, "HSE06": {"program": "our DFT code", "charge": 2, "energy_eV": 0.77, "by_charge_with_fermi_level_at_valence_band_top_eV": {"+2": -3.77, "0": 2.7}}, "rev-vdW-DF2": {"program": "VASP, shifted towards our DFT code", "charge": 2, "energy_eV": 0.78}, "agreement": {"on_the_sign": "they agree", "spread_eV": 0.12, "spread_as_percent_of_the_mean_size": 15}}, "explaining_quantities": {"about": "These are for the first supercell, and the charges that came out stable, except those whose energy is only an estimate. Each functional relaxes from the last one's structure, and stops once it's predicted to gain under 8 meV more (16 in r²SCAN, after its first step), so distances may be a few hundredths of an Å off its own minimum, or still the last one's. One k-point can split bonds that should be equal, by as much as 6% for a soft centre in a narrow gap, and so a splitting of that size doesn't show a real distortion. A guest's move off its site may be false too. Orbitals are Kohn–Sham ones at the supercell's one k-point, which misses the band edges, and count from that functional's own valence-band top with no correction for the cell's charge, so they aren't transition levels. The nearest atoms needn't all be bonded.", "host_band_edges_on_r²SCAN's_structure_with_the_mean_potentials_aligned": {"r²SCAN": {"valence_band_top_eV": 0.0, "conduction_band_bottom_eV": 3.81}, "HSE06": {"valence_band_top_eV": -0.63, "conduction_band_bottom_eV": 3.9}}, "host_static_permittivity_in_r²SCAN_principal_values": [8.3, 8.3, 9.5], "r²SCAN": {"moments_and_shares": "within VASP's atomic spheres", "nearest_atoms_of_the_replaced_atom_Å": {"N": [2.08, 2.08, 2.09, 2.11]}, "by_charge": {"+2": {"nearest_atoms_Å": {"N": [1.82, 1.82, 1.83, 1.84]}, "guest_off_its_site_Å": 0.01, "largest_move_of_a_host_atom_Å": 0.28, "the_cell's_moment_μB": 0, "highest_filled_orbital": {"eV": -0.22, "percent_on_the_guest": 0}, "lowest_empty_orbital": {"eV": 4.19, "percent_on_the_guest": 20}}, "0": {"nearest_atoms_Å": {"N": [1.92, 1.92, 1.93, 2.71]}, "guest_off_its_site_Å": 0.01, "largest_move_of_a_host_atom_Å": 0.58, "the_cell's_moment_μB": 0, "highest_filled_orbital": {"eV": 1.6}, "lowest_empty_orbital": {"eV": 4.61, "percent_on_the_guest": 12}}}}, "HSE06": {"moments_and_shares": "Hirshfeld's and Voronoi's, in our DFT code", "nearest_atoms_of_the_replaced_atom_Å": {"N": [2.08, 2.08, 2.08, 2.11]}, "by_charge": {"+2": {"nearest_atoms_Å": {"N": [1.8, 1.81, 1.81, 1.83]}, "guest_off_its_site_Å": 0.03, "largest_move_of_a_host_atom_Å": 0.3, "the_cell's_moment_μB": 0, "highest_filled_orbital": {"eV": -0.22, "percent_on_the_guest": 0}, "lowest_empty_orbital": {"eV": 5.13, "percent_on_the_guest": 9}}, "0": {"nearest_atoms_Å": {"N": [1.9, 1.9, 1.9, 2.72]}, "guest_off_its_site_Å": 0.02, "largest_move_of_a_host_atom_Å": 0.6, "the_cell's_moment_μB": 0, "highest_filled_orbital": {"eV": 1.72}, "lowest_empty_orbital": {"eV": 5.42, "percent_on_the_guest": 8}}}}, "DD-RSH-CAM": {"moments_and_shares": "Hirshfeld's and Voronoi's, in our DFT code", "nearest_atoms_of_the_replaced_atom_Å": {"N": [2.08, 2.08, 2.08, 2.11]}, "by_charge": {"+2": {"nearest_atoms_Å": {"N": [1.8, 1.8, 1.81, 1.82]}, "guest_off_its_site_Å": 0.01, "largest_move_of_a_host_atom_Å": 0.3, "the_cell's_moment_μB": 0, "highest_filled_orbital": {"eV": -0.22, "percent_on_the_guest": 0}, "lowest_empty_orbital": {"eV": 5.98, "percent_on_the_guest": 5}}, "0": {"nearest_atoms_Å": {"N": [1.89, 1.89, 1.89, 2.75]}, "guest_off_its_site_Å": 0.04, "largest_move_of_a_host_atom_Å": 0.61, "the_cell's_moment_μB": 0, "highest_filled_orbital": {"eV": 1.83, "percent_on_the_guest": 25}, "lowest_empty_orbital": {"eV": 6.21, "percent_on_the_guest": 6}}}}}, "structure": {"host": {"relaxed_in": "r²SCAN", "relaxed_by": "our DFT code", "cell": {"a": 10.17, "b": 6.315, "c": 7.464, "beta": 132.77}, "sites": [["In", "2a", 0, 0, 0], ["Al", "2a", 0.0872, 0, 0.6678], ["Al", "2a", 0.5008, 0, 0.0076], ["Al", "2a", 0.5767, 0, 0.6676], ["Al", "4b", 0.2497, 0.2528, 0.5039], ["Al", "4b", 0.3373, 0.2498, 0.1753], ["N", "2a", 0.2086, 0, 0.0022], ["N", "2a", 0.277, 0, 0.6695], ["N", "2a", 0.6919, 0, 0.0059], ["N", "2a", 0.7506, 0, 0.6437], ["N", "4b", 0.0273, 0.2674, 0.1858], ["N", "4b", 0.439, 0.2528, 0.5054]], "starting_structure": "an ordered model of a disordered alloy, made by putting other elements into a structure from the Materials Project or the Crystallography Open Database and relaxing it with the learned potential PET-OMat"}, "defect_in_r²SCAN": {"supercell_vectors_Å": [[-5.07, 6.315, 5.478], [5.07, 6.315, -5.478], [-5.1, 6.315, -5.481]], "the_16_nearest_atoms_from_the_guest_by_charge_Å": {"+2": [["N", -0.59, 1.48, 0.88], ["N", -0.59, -1.48, 0.88], ["N", -0.64, 0.0, -1.71], ["N", 1.84, 0.0, 0.01], ["Al", 2.5, 1.61, 0.96], ["Al", 2.5, -1.62, 0.96], ["Al", 0.0, 1.6, -2.7], ["Al", 0.0, -1.6, -2.7], ["Al", 2.53, 0.0, -1.87], ["Al", -2.58, -1.55, 0.93], ["Al", -2.58, 1.55, 0.93], ["Al", 0.0, 3.16, -0.01], ["Al", 0.0, -3.17, -0.01], ["Al", 0.01, 1.55, 2.77], ["Al", 0.01, -1.56, 2.77], ["N", -3.19, 0.0, 0.02]], "0": [["N", -0.72, 1.52, 0.94], ["N", -0.72, -1.52, 0.94], ["N", -0.8, 0.0, -1.76], ["N", 2.71, 0.0, 0.0], ["Al", -0.03, -1.55, -2.66], ["Al", -0.03, 1.55, -2.66], ["Al", -0.02, -3.1, 0.04], ["Al", -0.02, 3.1, 0.04], ["Al", -0.01, -1.56, 2.74], ["Al", -0.01, 1.56, 2.74], ["Al", -2.65, -1.54, 0.95], ["Al", -2.65, 1.54, 0.95], ["Al", 2.64, 0.0, -1.83], ["Al", 2.63, 1.57, 0.96], ["Al", 2.63, -1.57, 0.97], ["Al", -2.73, 0.0, -1.77]]}}}, "notes": {"on all the methods": ["Charges from +2 to 0 were calculated, in a supercell of 64 atoms whose images lie 9.8 Å apart. There, at one mean-value k-point, away from Γ, VASP relaxed 29 defect structures with PBEsol, and then, with r²SCAN, the best at each charge that the defect held. A relaxation stops, often at its first step in the second functional, once it is predicted to gain under 4 meV more in the first or 8 meV in the second (16 after its first step), and that gain is counted. One that runs out of steps may have up to 50 meV left. The size correction (after Kumagai and Oba) uses a static permittivity of 8.3 to 9.5 by axis. Of the structures in PBEsol, 12 began from random distortions, at charges of +2, +1 and 0. Where PBEsol left other forms near the best there, the lowest few were relaxed in r²SCAN too. Last, four in PBEsol began from the best structure of a nearby charge. That stage found no clearly lower state that is counted.", "No run was made at a negative charge, since the search stops where PBEsol shows no level of the defect's own for more electrons, so such a state isn't ruled out.", "Only the nearest neighbours are listed, so longer bonds may be left out.", "Every value leaves out spin–orbit coupling, which in r²SCAN hardly changes the host's gap.", "The host was relaxed with its symmetry kept. On a coarser k-mesh that both codes took, VASP's gap with the supercell's PAW files differs from our DFT code's in HSE06 by −0.011 eV (−0.2%), and in DD-RSH-CAM by −0.041 eV (−0.8%). The conduction-band bottom is set by our DFT code's gap, so depths below it from VASP's cells would change by as much against VASP's own.", "DD-RSH-CAM's share of exact exchange comes from the electronic permittivity in r²SCAN, and wasn't made self-consistent. Fitted to the screening in the random-phase approximation on r²SCAN's bands, its inverse range is 1.43 Å⁻¹.", "The search can still miss a lower structure. In 91 settled defects of a random sample, twelve further random starting structures at each charge that they held lowered the least energy at some Fermi level by over 0.1 eV in 11, in r²SCAN's first supercell. The median of those falls was 0.4 eV (17% of the gap), and the largest 1.9 eV. Counting unstable charges too, 27 of 424 states fell by over 0.1 eV. This record's values include no such further random structures.", "To scale any error here, 0.1 eV is 2.2% of this crystal's gap in HSE06. The tests and other runs of ours that the methods' notes cite mostly used earlier builds of the programs."], "on r²SCAN": ["Aligned by the mean electrostatic potential, HSE06's valence-band top lies 0.63 eV below r²SCAN's, and its conduction-band bottom 0.09 eV above r²SCAN's, whose gap is 3.81 eV with the supercell's settings. Unless it is said below, a deep level stays put while those edges move, so its depth changes by that edge's shift.", "With r²SCAN, VASP also relaxed the states that are stable or nearly so in a larger supercell, of 128 atoms whose images lie 12.0 Å apart, and corrected them likewise. That changed their energies by +0.04 eV at +2, −0.01 eV at +1 and +0.14 eV at 0. The results include those changes, while the structures and the relaxation that follows a capture are the first cell's. Any other charge takes the change of the nearest one that was repeated. Counting from the valence-band top, the first cell alone gave (+2/0) at 3.20 eV.", "The level (+2/0) takes more than one electron at once (negative U), and there the charge +1 lies 0.16 eV higher.", "At a charge of +2, it has 4 N at 1.83 Å, where In had 4 N at 2.08 to 2.11 Å. At a charge of 0, it has 3 N at 1.93 Å, where In had 4 N at 2.08 to 2.11 Å (of which 1 N is now 2.71 Å away).", "By these energies the crystal can't form from N₂ at 1000 K and 1 bar (−1.03 eV for N), so, of the growths that its competing phases allow, the one that needs the least of that gas is taken, whether or not it is the best. These energies put the crystal 45 meV per atom above its competing phases of other formulas, so it is taken as level with them, which narrows the chemical potentials' range or fixes them.", "At a charge of 0 the defect can capture a hole from the valence-band top, which frees 3.09 eV. The atoms then move, by 3.2 amu^½ Å in mass-weighted distance, and give 1.34 eV to phonons, so the emission peaks at 1.76 eV. Of that relaxation, 0.23 eV is the correction for the cell's size, mostly for the ions' polarisation beyond it. The motion and its forces are only those within the cell. By the forces that set off that motion, the phonons' mean energy is 57 meV, and so the Huang–Rhys factor is 24. That makes the band 0.65 eV wide at half its height in the cold, and 0.73 eV at 300 K. The two states' parabolas cross 0.58 eV up, which is the classical barrier to capture without light. Any error in HSE06's gap passes into these energies. This capture is at the level (+1/0), 3.09 eV above the valence-band top and 1.44 eV below the conduction-band bottom. That isn't among the levels above, since the state at a charge of +1 misses being stable by 0.16 eV where it comes nearest. In that state, with one unpaired electron and 69% of the atoms' spin on two N and one As, it has 4 N at 1.92 to 2.10 Å, where In had 4 N at 2.08 to 2.11 Å. Stiff modes rule the phonons' mean energy, so the Huang–Rhys factor is a lower bound. In our tests of an earlier version of this method in GaN, emission peaks were 0.15 to 0.9 eV too low, or 4 to 26% of its gap.", "With the Fermi level less than 1.43 eV above the valence-band top its energy is below zero, so it would form until it had pushed the Fermi level back.", "HSE06 often makes so wide a gap too narrow, by a few tenths of an eV or, in the widest, by over 2 eV, so levels may lie further from one edge or both than is given, and one just inside the true gap may be missed. The edges' error also passes into the formation energies of charged states, and of those with a shallow or localised carrier.", "The chemical potentials rest on energies at 0 K in r²SCAN, by our DFT code, of the elements, the host and any competing phases, each relaxed within its symmetry and searched for lower magnetic states in small cells. Those phases were picked from lists of known and predicted crystals by earlier calculations and learned potentials' estimates, so one may have been missed. Unmeasured cells that seem to be only the host with a little of the guest weren't counted."], "on HSE06": ["Our DFT code then relaxed the perfect cell and three of the defect's structures in HSE06, on the same lattice. The perfect cell's atoms moved by up to 0.01 Å, which gained 0.01 eV, and the defect's structures were given the same moves beforehand. The valence-band top and the gap of 4.54 eV are HSE06's by our DFT code for the crystal's own cell, whose atoms were relaxed likewise, but on a k-mesh and with its symmetry kept. That widened the gap by 0.01 eV.", "At each structure's end our DFT code searched for a lower electronic state, with the net spin free. The atoms were held in that search, so it can miss a state that is lower only once they have moved. For the states that count it found none more than 0.03 eV lower.", "With r²SCAN, VASP also relaxed the states that are stable or nearly so in a larger supercell, of 128 atoms whose images lie 12.0 Å apart, and corrected them likewise. That changed their energies by +0.04 eV at +2, −0.01 eV at +1 and +0.14 eV at 0. HSE06 wasn't run in that cell, and its energies at those charges are given the same changes. Any other charge takes the change of the nearest one that was repeated.", "As the Fermi level rises through the gap, the defect's charge goes from +2 to 0. (+2/0) lies 3.24 eV above the valence-band top and 1.30 eV below the conduction-band bottom. It takes more than one electron at once (negative U), and there the charge +1 lies 0.31 eV higher. No negative state was found to be stable in the gap.", "Counting from the valence-band top, the study from r²SCAN's energies, in HSE06's gap of 4.53 eV on r²SCAN's structure, has (+2/0) at 3.25 eV.", "At a charge of +2, it has 4 N at 1.81 Å, where In had 4 N at 2.07 to 2.10 Å. At a charge of 0, it has 3 N at 1.90 Å, where In had 4 N at 2.07 to 2.10 Å (of which 1 N is now 2.72 Å away).", "The defect's own relaxation in HSE06 gained 0.01 eV at +2, 0.02 eV at +1 and 0.01 eV at 0.", "The following capture's numbers are only for information, and aren't settled, since one of its two states isn't counted as stable. At a charge of 0 the defect can capture a hole from the valence-band top, which frees 2.92 eV. Of that relaxation, 0.24 eV is the correction for the cell's size, mostly for the ions' polarisation beyond it. The motion and its forces are only those within the cell. By the forces that set off that motion, the phonons' mean energy is 57 meV, and so the Huang–Rhys factor is 23. That makes the band 0.65 eV wide at half its height in the cold, and 0.72 eV at 300 K. The two states' parabolas cross 0.48 eV up, which is the classical barrier to capture without light. Any error in HSE06's gap passes into these energies. This capture is at the level (+1/0), 2.92 eV above the valence-band top and 1.62 eV below the conduction-band bottom. That isn't among the levels above, since the state at a charge of +1 misses being stable by 0.31 eV where it comes nearest. In that state, with one unpaired electron and 64% of the atoms' spin on two N and one As, it has 4 N at 1.89 to 2.10 Å, where In had 4 N at 2.07 to 2.10 Å.", "HSE06 often makes so wide a gap too narrow, by a few tenths of an eV or, in the widest, by over 2 eV, so levels may lie further from one edge or both than is given, and one just inside the true gap may be missed."], "on DD-RSH-CAM": ["Our DFT code then relaxed the perfect cell and three of the defect's structures in DD-RSH-CAM, on the same lattice. The perfect cell's atoms moved by up to 0.01 Å, which gained 0.01 eV, and the defect's structures were given the same moves beforehand. The valence-band top and the gap of 5.22 eV are DD-RSH-CAM's by our DFT code for the crystal's own cell, whose atoms were relaxed likewise, but on a k-mesh and with its symmetry kept. That widened the gap by 0.01 eV. DD-RSH-CAM's share of exact exchange falls from 100% at short range to 22% at long range, which is the inverse of the crystal's electronic permittivity, and is half way between at 0.3 Å.", "At each structure's end our DFT code searched for a lower electronic state, with the net spin free. The atoms were held in that search, so it can miss a state that is lower only once they have moved. For the states that count it found none more than 0.03 eV lower.", "With r²SCAN, VASP also relaxed the states that are stable or nearly so in a larger supercell, of 128 atoms whose images lie 12.0 Å apart, and corrected them likewise. That changed their energies by +0.04 eV at +2, −0.01 eV at +1 and +0.14 eV at 0. DD-RSH-CAM wasn't run in that cell, and its energies at those charges are given the same changes. Any other charge takes the change of the nearest one that was repeated.", "It takes more than one electron at once (negative U), and there the charge +1 lies 0.34 eV higher. No negative state was found to be stable in the gap.", "Counting from the valence-band top, the study from r²SCAN's energies, in HSE06's gap of 4.5 eV, has (+2/0) at 3.25 eV. That puts (+2/0) 1.28 eV below HSE06's conduction-band bottom.", "At a charge of +2, it has 4 N at 1.81 Å, where In had 4 N at 2.07 to 2.11 Å. At a charge of 0, it has 3 N at 1.89 Å, where In had 4 N at 2.07 to 2.11 Å (of which 1 N is now 2.75 Å away).", "The defect's own relaxation in DD-RSH-CAM gained 0.01 eV at +2, 0.07 eV at +1 and 0.03 eV at 0.", "The following capture's numbers are only for information, and aren't settled, since one of its two states isn't counted as stable. At a charge of 0 the defect can capture a hole from the valence-band top, which frees 3.51 eV. Of that relaxation, 0.25 eV is the correction for the cell's size, mostly for the ions' polarisation beyond it. The motion and its forces are only those within the cell. By the forces that set off that motion, the phonons' mean energy is 58 meV, and so the Huang–Rhys factor is 24. That makes the band 0.67 eV wide at half its height in the cold, and 0.74 eV at 300 K. The two states' parabolas cross 0.84 eV up, which is the classical barrier to capture without light. Any error in DD-RSH-CAM's gap passes into these energies. This capture is at the level (+1/0), 3.51 eV above the valence-band top and 1.70 eV below the conduction-band bottom. That isn't among the levels above, since the state at a charge of +1 misses being stable by 0.34 eV where it comes nearest. In that state, with one unpaired electron and 58% of the atoms' spin on one N and one As, it has 4 N at 1.87 to 2.25 Å, where In had 4 N at 2.07 to 2.11 Å."]}, "run_times": ["HSE06 single point, with a search for lower states, in our DFT code, 2 runs (64 atoms): 89 to 252 s each on 8 vCPUs (AMD EPYC, Intel Xeon).", "HSE06 relaxation, with a search for lower states, in our DFT code, 4 runs (64 atoms): 68 to 1,095 s each on 8 vCPUs (AMD EPYC, Intel Xeon).", "HSE06 band edges of the host in our DFT code (16 atoms): 20 s on 16 vCPUs (AMD EPYC).", "HSE06 relaxation of the host's own cell in our DFT code (16 atoms): 82 s on 8 vCPUs (Intel Xeon).", "HSE06 band edges of the host in our DFT code (16 atoms): 69 s on 8 vCPUs (Intel Xeon).", "DD-RSH-CAM single point, with a search for lower states, in our DFT code, 2 runs (64 atoms): 193 to 201 s each on 8 vCPUs (AMD EPYC, Intel Xeon).", "DD-RSH-CAM relaxation, with a search for lower states, in our DFT code, 4 runs (64 atoms): 85 to 1,075 s each on 8 vCPUs (AMD EPYC, Intel Xeon).", "DD-RSH-CAM band edges of the host in our DFT code (16 atoms): 29 s on 16 vCPUs (AMD EPYC).", "DD-RSH-CAM relaxation of the host's own cell in our DFT code (16 atoms): 123 s on 8 vCPUs (Intel Xeon).", "DD-RSH-CAM band edges of the host in our DFT code (16 atoms): 55 s on 8 vCPUs (Intel Xeon).", "HSE06 single point of a reference in our DFT code, 2 runs (1 to 2 atoms): 24 to 65 s each on 8 vCPUs (AMD EPYC).", "r²SCAN single point, with a search for lower states, in our DFT code, 3 runs (64 atoms): 17 to 45 s each on 8 vCPUs (AMD EPYC, Intel Xeon).", "r²SCAN single point of a reference in our DFT code, 2 runs (1 to 2 atoms): 5 to 7 s each on 8 vCPUs (AMD EPYC).", "G₀W₀ of the host in our DFT code (16 atoms): 14 s on 16 vCPUs (AMD EPYC).", "G₀W₀ of a doped supercell in our DFT code, 2 runs (64 atoms): 80 s each on 16 vCPUs (AMD EPYC)."]}